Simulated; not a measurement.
{"formula": "MnRh3", "space_group": "Pm-3m", "property": "Bader charges", "method": {"name": "r²SCAN, with Bader's analysis of the density", "program": "our DFT code", "known_error": "In our tests on over 100 crystals, our DFT code's and VASP's mean charges of an element differed by 0.01 e in the median, and by about 0.3 e at most, in perchlorates, where our DFT code's match a calculation with all the electrons."}, "notes": ["A Bader charge is not an oxidation state: in a salt it's usually smaller, and in an alloy it also counts how the atoms share the space.", "Our own script averages the atoms' charges, and gives any maximum of the density on a bond between two like atoms of a non-metal or metalloid to those atoms.", "Electrons between the atoms, as in an electride, count as an atom's unless the density has a maximum there.", "The remaining notes are on the crystal's structure and ground state.", "r²SCAN can give a metal moments that are too large, or that the real one lacks, and can choose the wrong order."], "caution": "The crystal's structure or ground state is in some doubt; see the notes after the results.", "structure": {"cell": {"a": 3.8}, "sites": [["Mn", "1a", 0, 0, 0], ["Rh", "3c", 0, 0.5, 0.5]], "relaxed_in": "r²SCAN", "starting_structure": "a calculated one, made by putting other elements into a structure from the Materials Project or the Crystallography Open Database and relaxing it with the learned potential PET-OMat"}, "values": {"mean_charges_e": {"Mn": 0.92, "Rh": -0.31}, "mean_basin_volumes_Å3": {"Mn": 9.8, "Rh": 15.0}}, "ground_state": {"method": "r²SCAN", "program": "our DFT code", "energy_above_hull_meV_per_atom": 6, "magnetic_order": "antiferromagnetic"}, "notes_on_the_results": {"notes": ["The remaining notes are on the crystal's structure and ground state.", "In its magnetic order, a distortion strains the crystal by up to 0.6%, which is averaged out in the structure that is given."]}, "run_times": {"this_property": ["Our DFT code, r²SCAN single point with Bader charges (8 atoms, 810 k-points, spin-polarised): 49 s on 4 vCPUs (AMD EPYC)."]}}